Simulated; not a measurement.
{"formula": "Zn2P2S6", "space_group": "P-1", "property": "spin–orbit splittings at the band edges", "method": {"name": "r²SCAN with spin–orbit coupling", "program": "dft", "known_error": "In our tests on 11 semiconductors with no atom heavier than tellurium, r²SCAN's split-off energies were typically 5% under the measured ones (in Carrier and Wei, arXiv:cond-mat/0403409), while its gaps are usually too narrow, and its spin splittings have had only one test against measurement (Sakano et al., arXiv:1205.3005)."}, "notes": ["The bands, and so the gap, were made self-consistent with spin–orbit coupling, with no atom moved.", "The crystal has an inversion, which with time reversal keeps every level twofold, so no band's spins are split.", "Coordinates of k are in the reciprocal axes of the conventional cell.", "The remaining notes are on the crystal's structure and ground state.", "The gap in r²SCAN+rVV10 is typically 20 to 30% too narrow, by our tests."], "structure": {"cell": {"a": 5.964, "b": 6.075, "c": 7.211, "alpha": 99.45, "beta": 104.28, "gamma": 118.54}, "sites": [["Zn", "2i", 0.1631, 0.2561, 0.3784], ["P", "2i", 0.4621, 0.9334, 0.3346], ["S", "2i", 0.0854, 0.854, 0.19], ["S", "2i", 0.2476, 0.7691, 0.7253], ["S", "2i", 0.5046, 0.3922, 0.7094]], "relaxed_in": "r²SCAN+rVV10", "starting_structure": "a calculated one from the Alexandria database"}, "values": {"r²SCAN_gap_without_the_coupling_eV": 3.1, "r²SCAN_gap_with_the_coupling_eV": 3.1, "valence_top_at": "zone-boundary point k = (0.5, 0, −0.5)", "conduction_bottom_at": "near k = (0.63, −0.29, 0.02)", "valence_spin_splitting_meV": 0, "valence_spin_splitting_coefficient_α_eV_Å": 0, "conduction_spin_splitting_meV": 0, "conduction_spin_splitting_coefficient_α_eV_Å": 0}, "measured": ["Measured on ZnPS3 (C2/m): band gap 3.5 eV.", "Measured on ZnPS3 (C2/m): band gap 3.4 eV.", "Measured on ZnPS3 (C2/m): optical gap 3.4 eV."], "ground_state": {"method": "r²SCAN+rVV10", "program": "dft", "energy_above_hull_meV_per_atom": 1, "magnetic_order": "none"}, "notes_on_the_results": {"notes": ["Without the coupling, neither edge is a threefold level that lies clear of the other bands, so no split-off energy is given."]}, "run_times": {"this_property": ["r²SCAN single point (10 atoms, 48 k-points): 6 s on 4 vCPUs (AMD EPYC).", "r²SCAN single point (10 atoms, 210 k-points): 11 s on 16 vCPUs (AMD EPYC).", "r²SCAN single point with band energies (10 atoms, 48 k-points, bands at 181 k-points): 9 s on 16 vCPUs (AMD EPYC).", "r²SCAN single point with band energies, 2 runs (10 atoms, 48 k-points): 8 s (bands at 15 k-points) and 11 s (bands at 68 k-points) on 4 vCPUs (AMD EPYC).", "r²SCAN+SOC single point with band energies (10 atoms, 48 k-points, with a search for the band edges over many further k-points): 9 s on 16 vCPUs (AMD EPYC).", "Together these used 9.4 vCPU-minutes."]}}